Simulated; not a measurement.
{"formula": "KZnNpSe3", "space_group": "Cmcm", "property": "refractive index and optical absorption", "method": {"name": "r²SCAN+rVV10 by independent particles, moved to HSE06's gap, without excitons, local fields, phonons or spin–orbit coupling", "program": "dft", "known_error": "We have no test on magnets, and in our tests on 54 other crystals with direct gaps over 1.2 eV, it missed the refractive index measured below the gap by 3% on average."}, "notes": ["Spin–orbit coupling, which is left out, splits a partly filled f shell, and may change the gap and this spectrum markedly.", "The onsets share the error of HSE06's gap. We have no test on such magnets, and in our tests on four magnetic dioxides of actinides HSE06 missed the measured gap by 0.3 eV on average.", "The remaining notes are on the crystal's structure and ground state.", "A partly filled 5f shell has several states in r²SCAN, and a calculation can end in one that is up to 0.1 eV per atom above the lowest, with another gap and another ranking of the magnetic orders.", "The ground state's moments on neptunium are the spins alone, without the orbital moments that spin–orbit coupling brings. The real moments on neptunium, and their order, may be quite different, or they may vanish.", "r²SCAN puts the filled 5f levels of neptunium too high and the empty ones too low, so the real gap may be much wider than r²SCAN's.", "With spin–orbit coupling a gap in r²SCAN+rVV10 is usually too narrow, so it needn't be nearer the real one than the gap without.", "r²SCAN+rVV10 can choose the wrong magnetic order, or give one to a crystal that really has none."], "caution": "Some of these results are doubtful; see the notes after them.", "structure": {"cell": {"a": 4.192, "b": 14.322, "c": 11.179}, "sites": [["K", "4c", 0, 0.2542, 0.25], ["Zn", "4c", 0, 0.5388, 0.25], ["Np", "4a", 0, 0, 0], ["Se", "4c", 0, 0.9338, 0.25], ["Se", "8f", 0, 0.3676, 0.5696]], "relaxed_in": "r²SCAN+rVV10", "starting_structure": "a calculated one from the Alexandria database"}, "values": {"refractive_index_at_long_wavelengths": 2.41, "electronic_permittivity": 5.8, "refractive_index_at_589_nm": 2.65, "refractive_index_at_589_nm_by_polarisation": {"along a": 2.96, "along b": 2.37, "along c": 2.62}, "birefringence_at_long_wavelengths": 0.332, "birefringence_at_589_nm": 0.586, "abbe_number": null, "onset_of_direct_absorption_at_1_per_μm_eV": 1.81, "onset_above_band_gap_eV": 0.17, "onset_of_direct_absorption_at_10_per_μm_eV": 2.41, "direct_absorption_at_589_nm_per_μm": 5.8, "efficiency_of_an_ideal_solar_cell_0.5_μm_thick_by_direct_absorption_percent": 24.2}, "ground_state": {"method": "r²SCAN+rVV10", "program": "dft", "energy_above_hull_meV_per_atom": 24, "magnetic_order": "ferromagnetic", "kind_of_order_is_decided_in_this_method": false}, "notes_on_the_results": {"notes": ["Every transition is moved up by 0.86 eV, which makes the least direct gap 1.67 eV, as in HSE06. The band gap in HSE06 is 1.64 eV, and without phonons nothing is absorbed between the two.", "The transition across r²SCAN+rVV10's least direct gap, at Γ, is forbidden or nearly so: its Kane energy 2|p|²/m is under 0.01 eV. The first transition at that point whose mean Kane energy is 1 eV or more lies 0.72 eV higher.", "Some polarisation reaches 1 per μm at 1.78 eV, and at 2.45 eV all of them do, a spread of 0.67 eV. By axis, it is first reached at 1.78 eV along a, 2.45 eV along b and 2.35 eV along c.", "Up to 9 eV, the mean ε₂, smoothed by 0.1 eV, has peaks of 2.0 at 2.3 eV, 8.2 at 5.8 eV and 7.1 at 8.1 eV.", "Light of 589 nm lies above the direct gap, so the index there is the real part of a complex one, which we haven't tested and which can change fast with the wavelength. The mean index doesn't rise from 656 nm to 486, where it is 2.77 and 2.52, so it has no Abbe number.", "The mean indices, the absorption, its onsets and the efficiency are from n and k averaged over the three principal polarisations, whose permittivities are the eigenvalues of the complex tensor. The electronic permittivity is the mean of those eigenvalues in the static limit, and so needn't be the mean index squared. At 589 nm the three polarisations have indices of 2.37, 2.62 and 2.96, and coefficients 4πk/λ of 0.08, 0.48 and 17 per μm. Where the polarisations differ much, a real film or powder can be far from their mean, depending on its grains' size and orientation.", "Sunlight (AM1.5G) offers 24.3 mA/cm² above the band gap of 1.64 eV, of which a film 500 nm thick on a mirror, with no reflection at its front, absorbs 19.7. With only the radiative loss of a perfect absorber with that gap, a film's efficiency would be 24.2%. That is as uncertain as the absorption near the edge.", "The shift exceeds the gap that it corrects, so the strength of the absorption near the edge is uncertain. Where that absorption is strong, the index is uncertain too, even at long wavelengths. In a magnet one shift for all transitions is crude, and those within an ion's own shell, which colour many such crystals, are missing. With Np, spin–orbit coupling could lower the edge by anything from almost nothing to about 1.2 eV, and no value from this spectrum is corrected for that. If p, d or f levels of Np form a band edge, spin–orbit coupling mixes them, which can brighten a weak or forbidden transition, though not one that parity forbids, and can shrink the spread between polarisations. r²SCAN+rVV10 misplaces the f levels of Np, so the transitions from or to them are unreliable.", "The remaining notes are on the crystal's structure and ground state.", "The magnetic order is undecided, since the lowest states are too close to rank with confidence.", "A run with spin–orbit coupling can settle in several states, so it was started both afresh and from the saved density of a run without the coupling. The start from the density gives the values with the coupling, since it ended 185 meV per Np atom below the fresh start, which had a gap of 0.11 eV. These starts can't rule out a still lower state. Each run that read the density was on the DFT code, and its time includes a repeat of the run that saved it."]}, "run_times": {"this_property": ["HSE06 single point with band energies, 2 runs (12 atoms, 24 k-points, bands at 4 k-points, spin-polarised): 8.8 to 10 min each on 16 vCPUs (Intel Xeon).", "PBEsol+U single point, 2 runs (12 atoms, 10 k-points, spin-polarised): 27 s to 3.6 min each on 4 vCPUs (Intel Xeon).", "PBEsol+U search for the lowest filling of the orbitals (12 atoms, 10 k-points, spin-polarised, light settings): 4.2 min on 4 vCPUs (Intel Xeon).", "r²SCAN+rVV10 single point with independent-particle optics, 2 runs (12 atoms, 160 k-points, spin-polarised): 79 s (1 k-point for the optics, 43 empty bands) and 20 min (84 empty bands, k·p interpolation between the k-points) on 16 vCPUs (Intel Xeon).", "Together these used 11 vCPU-hours."]}}